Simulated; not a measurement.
{"formula": "AcBi2O4Br", "space_group": "P4/mmm", "property": "band gap", "method": {"name": "HSE06, without phonons or spin–orbit coupling, but for the values that name the coupling", "program": "dft", "known_error": "In our tests on 56 compounds of Tl, Pb or Bi, HSE06 without spin–orbit coupling missed the measured gap by 0.5 eV on average, and was usually too wide."}, "notes": ["The change that spin–orbit coupling makes to the gap is from HSE06 made self-consistent with it.", "In our tests on 16 gaps under 4 eV, HSE06 with the coupling was 0.2 eV narrower than measured on average, and it can be 1 eV narrower in an ionic crystal."], "values": {"band_gap_eV": 1.98, "gap_type": "indirect", "valence_top_at": "R", "conduction_bottom_at": "Γ", "least_direct_gap_eV": 2.81, "least_direct_gap_at": "Γ", "band_gap_with_spin_orbit_eV": 1.77, "least_direct_gap_with_spin_orbit_eV": 2.44}, "structure": {"cell": {"a": 4.022, "c": 9.524}, "sites": [["Bi", "2g", 0, 0, 0.2777], ["Ac", "1c", 0.5, 0.5, 0], ["O", "4i", 0, 0.5, 0.1681], ["Br", "1d", 0.5, 0.5, 0.5]], "relaxed_in": "r²SCAN", "starting_structure": "a calculated one from the Alexandria database"}, "ground_state": {"method": "r²SCAN", "program": "dft", "energy_above_hull_meV_per_atom": 0, "band_gap_eV": 1.52, "band_gap_with_spin_orbit_eV": 1.32, "magnetic_order": "none"}, "run_times": {"this_property": ["HSE06 single point with band energies (8 atoms, 64 k-points, bands at 1 k-point): 14 s on 16 vCPUs (Intel Xeon).", "HSE06 single point (8 atoms, 32 k-points): 15 s on 16 vCPUs (Intel Xeon).", "HSE06+SOC single point (8 atoms, 32 k-points): 4.5 min on 16 vCPUs (Intel Xeon).", "Together these used 79 vCPU-minutes."]}}